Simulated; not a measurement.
{"formula": "Ca4RhPd", "space_group": "C2/c", "property": "relaxed structure and formation energy", "method": {"name": "r²SCAN", "program": "dft", "known_error": "On alloys and other crystals with few anions or none in our tests, it missed measured formation enthalpies by 0.05 eV per atom and volumes by 1.5% on average. Its competing phases and elements may have used any of our builds. Put on one zero, their energies agreed within 0.13 meV per atom in nine of ten, but about one magnetic run in fifty ended in another state."}, "notes": ["A learned potential took the relaxation's first steps, and DFT finished it. No distortion of lower symmetry was looked for, except any that an order of spins or orbitals brings, so the crystal may be unstable against one.", "The hull is built from a list of measured and predicted phases of these elements, in the same method. Most of those were relaxed by a learned potential and then loosely by DFT, which in a few left the potential's cell as it was.", "In our tests the cohesive energies of 22 transition metals missed by 0.4 eV per atom on average, and a compound carries its elements' errors in proportion.", "The states at the Fermi level are averaged over about 0.1 eV.", "A label such as Ca1 counts that element's sites, in the structure's order.", "The formation energy is relative to fcc Ca, fcc Rh and fcc Pd (ferromagnetic in r²SCAN, unlike the real metal; the moments lower that metal by about 10 meV per Pd atom).", "Our list of phases has no other structure of this formula, so none was compared."], "structure": {"cell": {"a": 9.182, "b": 13.472, "c": 6.406, "beta": 123.7}, "sites": [["Ca", "8f", 0.1253, 0.175, 0.0945], ["Ca", "8f", 0.2024, 0.4409, 0.2676], ["Rh", "4e", 0, 0.0023, 0.25], ["Pd", "4e", 0, 0.6374, 0.25]], "relaxed_in": "r²SCAN", "before_relaxation": {"source": "a calculated one from the Alexandria database", "space_group": "C2/c", "cell": {"a": 9.21, "b": 13.492, "c": 6.421, "beta": 123.38}, "sites": [["Ca", "8f", 0.1245, 0.1753, 0.0932], ["Ca", "8f", 0.2019, 0.4405, 0.2699], ["Rh", "4e", 0, 0.0022, 0.25], ["Pd", "4e", 0, 0.6369, 0.25]]}}, "values": {"formation_energy_eV_per_atom": -0.453, "energy_above_hull_meV_per_atom": 0, "cohesive_energy_eV_per_atom": 3.43, "band_gap_eV": 0.0, "states_at_fermi_level_per_eV_per_atom": 0.45, "unenhanced_sommerfeld_coefficient_mJ_per_K2_per_mol_of_atoms": 1.06, "density_g_per_cm3": 3.72, "volume_Å3_per_atom": 27.46, "magnetic_order": "none", "dimensions_of_bonding": 3, "is_polar": false, "nearest_neighbours_Å": {"Ca–Rh": 2.87, "Ca–Pd": 2.95}, "neighbours": {"Ca1": "2 Rh at 3.00 and 3.01 Å, 2 Pd at 3.05 and 3.12 Å and 8 Ca at 3.42 to 3.80 Å", "Ca2": "2 Rh at 2.87 and 2.92 Å, 2 Pd at 2.95 and 3.20 Å and 9 Ca at 3.42 to 3.80 Å", "Rh": "8 Ca at 2.87 to 3.01 Å and 2 Rh at 3.20 Å", "Pd": "8 Ca at 2.95 to 3.20 Å"}, "lowest_mixture_of_other_formulas": [{"formula": "Ca5Rh2", "space_group": "C2/c", "share_of_atoms": 0.583, "formation_energy_eV_per_atom": -0.333, "structure_is_from": "Alexandria"}, {"formula": "Ca3Pd2", "space_group": "R-3", "share_of_atoms": 0.417, "formation_energy_eV_per_atom": -0.621, "structure_is_from": "the Materials Project"}], "energy_above_that_mixture_meV_per_atom": 0}, "notes_on_the_results": {"notes": ["The relaxed crystal is itself among the listed phases, one from Alexandria.", "No lower state came from starting with parallel spins."]}, "run_times": {"relaxation_and_ground_state": ["The learned potential PET-MAD, first guess at the structure, which DFT may not use (12 atoms): 14 s on 4 vCPUs (AMD EPYC).", "r²SCAN single point, 2 runs (12 atoms): 19 s (120 k-points, light settings) and 32 s (36 k-points, spin-polarised) on 4 vCPUs (AMD EPYC).", "r²SCAN single point, 3 runs (12 atoms): from 12 s (120 k-points, spin-polarised, light settings) to 16 s (288 k-points) on 16 vCPUs (AMD EPYC), summing to 41 s.", "r²SCAN relaxation (12 atoms, 120 k-points, 4 steps): 18 s on 16 vCPUs (AMD EPYC).", "r²SCAN single point with band energies (12 atoms, 150 k-points, bands at 186 k-points): 20 s on 16 vCPUs (AMD EPYC).", "Together these used 25 vCPU-minutes."]}}